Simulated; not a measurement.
{"formula": "Cs2CdZnCl6", "space_group": "Fm-3m", "property": "relaxed structure and formation energy", "method": {"name": "r²SCAN+rVV10", "program": "dft"}, "notes": ["A learned potential took the relaxation's first steps, and DFT finished it. No distortion of lower symmetry was looked for, except any that an order of spins or orbitals brings, so the crystal may be unstable against one.", "The hull is built from a list of measured and predicted phases of these elements, in the same method. Most of those were relaxed by a learned potential and then loosely by DFT, which in a few left the potential's cell as it was.", "The formation energy is relative to bcc Cs, hcp Cd, hcp Zn and Cl₂ molecules.", "Our list of phases has no other structure of this formula, so none was compared.", "The gap of a halide in r²SCAN+rVV10 is typically 25 to 35% too narrow, by our tests."], "values": {"formation_energy_eV_per_atom": -1.844, "energy_above_hull_meV_per_atom": 21, "cohesive_energy_eV_per_atom": 3.09, "band_gap_eV": 2.37, "gap_is_direct": true, "least_direct_gap_eV": 2.37, "density_g_per_cm3": 4.13, "volume_Å3_per_atom": 26.39, "magnetic_order": "none", "dimensions_of_bonding": 3, "is_polar": false, "nearest_neighbours_Å": {"Zn–Cl": 2.47, "Cd–Cl": 2.62, "Cs–Cl": 3.6}, "neighbours": {"Cs": "12 Cl at 3.60 Å [CsCl₁₂ cuboctahedron]", "Cd": "6 Cl at 2.62 Å [CdCl₆ octahedron]", "Zn": "6 Cl at 2.47 Å [ZnCl₆ octahedron]", "Cl": "1 Zn at 2.47 Å, 1 Cd at 2.62 Å (Zn–Cl–Cd 180°) and 4 Cs at 3.60 Å"}, "lowest_mixture_of_other_formulas": [{"formula": "CsCdCl3", "space_group": "P6_3/mmc", "share_of_atoms": 0.5, "formation_energy_eV_per_atom": -1.864, "structure_is_from": "the Materials Project"}, {"formula": "CsZnCl3", "space_group": "Pnma", "share_of_atoms": 0.5, "formation_energy_eV_per_atom": -1.867, "structure_is_from": "our own calculations"}], "energy_above_that_mixture_meV_per_atom": 21}, "structure": {"cell": {"a": 10.182}, "sites": [["Cs", "8c", 0.25, 0.25, 0.25], ["Cd", "4a", 0, 0, 0], ["Zn", "4b", 0.5, 0.5, 0.5], ["Cl", "24e", 0.2577, 0, 0]], "relaxed_in": "r²SCAN+rVV10", "before_relaxation": {"source": "a calculated one from the Alexandria database", "space_group": "Fm-3m", "cell": {"a": 10.391}, "sites": [["Cs", "8c", 0.25, 0.25, 0.25], ["Cd", "4a", 0, 0, 0], ["Zn", "4b", 0.5, 0.5, 0.5], ["Cl", "24e", 0.2578, 0, 0]]}}, "notes_on_the_results": {"notes": ["Through its 6 Cl, Cd shares corners with 6 Zn. Through its 6 Cl, Zn shares corners with 6 Cd. That count leaves out Cs.", "No moments survive from a start with parallel spins.", "The band gap is direct, at Γ."], "on_the_method": {"known_error": "On compounds with a large volume per atom in our tests, it missed measured formation enthalpies by 0.06 eV per atom and volumes by 1.7% on average. Its competing phases and elements may have used any of our builds. Put on one zero, their energies agreed within 0.13 meV per atom in nine of ten, but about one magnetic run in fifty ended in another state."}}, "run_times": {"relaxation_and_ground_state": ["The learned potential PET-MAD, first guess at the structure, which DFT may not use (10 atoms): 11 s on 4 vCPUs (Intel Xeon).", "r²SCAN+rVV10 single point, 2 runs (10 atoms): 12 s (6×6×6 k-mesh) and 20 s (4×4×4 k-mesh, spin-polarised) on 4 vCPUs (Intel Xeon).", "r²SCAN+rVV10 relaxation (10 atoms, 4×4×4 k-mesh, 5 steps): 15 s on 4 vCPUs (Intel Xeon).", "r²SCAN+rVV10 single point with band energies, 2 runs (10 atoms, 4×4×4 k-mesh): 9 s (bands at 2 k-points) and 13 s (bands at 20 k-points) on 4 vCPUs (Intel Xeon).", "Together these used 5.3 vCPU-minutes."]}}